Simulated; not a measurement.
{"defect": "a vacancy of O", "passivant": "F", "place": "1.2 Å into the amorphous ZrO₂ from interface 1, amorphous ZrO₂ under amorphous SiO₂", "stack": "amorphous ZrO₂ on amorphous SiO₂", "series": ["the passivants of one O vacancy (at O222, a vacancy of O) in a stack of amorphous ZrO₂ on amorphous SiO₂, by the passivant", "F, at the vacancy that O222 leaves in a stack of amorphous HfO₂ on amorphous SiO₂, and in stacks of the same bonding, by the share of Zr among Hf and Zr"], "model": "The clean cell has 225 atoms and is 11.0 × 11.0 Å in the plane. It repeats 12 Å of amorphous ZrO₂ and 12 Å of amorphous SiO₂, with no vacuum. The periodic stack has 12 Å of amorphous ZrO₂ and 12 Å of amorphous SiO₂, with two abrupt interfaces and no hydrogen. Both glasses were melted and quenched together, with walls to keep their cations from mixing, on the learned potential NEP89, and then annealed on the learned potential PET-MAD, while a restraint kept the layers from polarising along the normal. This one was chosen from 12 that r²SCAN relaxed, by their energies, gaps, built-in fields and odd coordinations. It was made with Hf, of which Zr then replaced all. r²SCAN aged it by keeping whichever of 483 local disturbances lowered it, and relaxed its atoms and its period at a fixed area. It is one model of many possible local structures.", "method": "Plane-wave PAW DFT in our DFT code, with waves that fade out about a cutoff of 510 eV and end at 561, the one k-point (¼, ¼, ¼) and 0.01 eV of Gaussian smearing. The meta-GGA r²SCAN and the screened hybrid HSE06 each relaxed all the atoms, at a fixed lattice. The learned potential PET-MAD, which knows no charge, relaxed 34 starts of the bare defect and 42 with the passivant, and proposed their forms. Rough neutral single points, and then the relaxed states' orbitals, suggested which charges could be stable with the Fermi level between about -0.8 and 6.7 eV on HSE06's scale below. No charge past ±4 was tried, nor past ±2 in a cell that differs from the clean one only by an O atom or an added H. r²SCAN relaxed the likeliest forms, and any that were built by rule, with the charge +2, +1 or 0 when bare and +1 or 0 with the passivant. In each charge that the bare defect or the passivated one held, it also relaxed any new form among the lowest two that another learned potential found from those forms and 32 or more distortions. For the bare and the passivated defect that search had two rounds, whose starts and forms are counted together, repeats included. The second had more and other distortions, and handed up to twice as many forms to r²SCAN. HSE06 relaxed the lowest of them, and further starts. Each charge's lowest state was then solved again with a free spin and a search for lower electronic states. A charge counts only if it stays at the defect, and its periodic images are removed by this study's own solution of Komsa and Pasquarello's model for layered dielectrics. The single points are only of the charges that HSE06 holds. So small a cell can't show a shallow level. A layer's band edges are calculated apart, in the same functional on a k-mesh, and lined up by the potential at its inner atoms. They are the bulk material's, and lack a thin layer's confinement, though a monolayer's are those of the lone sheet. A crystal's have r²SCAN's shift from spin–orbit coupling, which nothing else has, and a glass's lie in the tails of its bands. No energy has vibrations or temperature.", "known_errors": "Against 10 measured activation energies of H₂'s reaction with dangling bonds and of the H's loss, with zero-point terms, HSE06 was 0.35 eV off on average (16% of their size). That missed our marks, but beat predicting no change between like cases. The others' mean misses were: HISS 0.36 eV (17%), r²SCAN 0.39 eV (18%). At the Si and Ge of a channel, its barriers counted from H₂ in the gas were on average 0.33 eV too low (21%), and its energies to free an H atom 0.48 eV too high (18%). Some of the measured barriers count from H₂ dissolved in the oxide, which could move that first error by 0.1 eV (6%) either way. Those are all in Si, SiGe, SiC or SiO₂, and no other material's, passivant's or step's energy was checked. r²SCAN's anharmonic X–H stretches were on average 2.6% from 12 measured ones, some of them on free surfaces. That failed our check, as it did no better between like cases than predicting no change. Against 10 measured levels of dangling bonds at Si and SiC under SiO₂, HSE06 was 0.58 eV off on average (28% of the gap). That failed our check, as it did no better between like cases than predicting no change. On Si its +1/0 levels were on average 0.31 eV too low (28%), and its 0/−1 levels 0.13 eV too high (12%). On SiC those of a C adatom over a second-layer C, which may not be the measured centre, were 2.01 eV too high (62%). Against 46 measured levels of main-group defects in bulk crystals, placed in the middle of such stacks' channels, HSE06 gave a value for 43, and was 0.13 eV off on average (7% of the gap). That missed our marks, but beat predicting no change between like cases. Against 24 measured levels of transition metals placed likewise, HSE06 was 0.18 eV off on average (13% of the gap). That passed our check. Against 9 measured levels in insulators, which are less surely assigned, HSE06 gave a value for 7, and was 0.54 eV off on average (8% of the insulator's calculated gap), mostly too low. That missed our marks, but beat predicting no change between like cases. Against 36 measured valence offsets at insulators, HSE06 was 0.73 eV off on average (36% of their size), mostly too low. That missed our marks, but beat predicting no change between like cases. HSE06's isotropic hyperfine couplings were a median of 22% from 9 measured ones. That missed our marks, but beat predicting no change between like cases. A 4×4 k-mesh moved r²SCAN's formation energies of seven defects by up to 0.03 eV (about 1%) in a stack on Si that is 12 Å wide, and a Si vacancy's by 0.18 eV (about 5%) in one of 11 Å. The search for forms had one round unless the method says two, and it can miss a lower one, above all in a glass. After one round, a harder search put some charge over 0.1 eV lower in r²SCAN in 18 of 70 random defects, by 0.55 eV on average (19% of those formation energies) and up to 1.3. After two, a third round did so in 8 of 50 others, by 0.47 eV on average (23% of those formation energies) and up to 1.0. A state with fewer than two unpaired electrons had our DFT code's light search for lower electronic states, and its standard one lowered none of 180 such states. In 139 defects, VASP's r²SCAN levels on the same structures differed by 0.02 eV on average (0.8% of the first layer's HSE06 gap). In 73 cases drawn at random, a wider search from another seed found a passivated form over 0.1 eV lower in r²SCAN for 21, by up to 3.44 eV (74% of its binding energy). In 69 cases, VASP's r²SCAN binding energy on the same structures differed by 0.03 eV on average (0.5%).", "notes": ["Where a charge has rebonded, that goes into its binding and reaction energies too.", "Bare: In HSE06's charge +2 every held start rebonded, so that the defect left the site at which it was made, or spread into the glass. A level to a charge that stayed includes that rearrangement, which needn't be undone when the carrier returns.", "Bare: No vacancy was annealed. An ionic glass can close up around an ionised one, so charge +2 may reach lower forms, which would raise its levels. In two bulk cells of amorphous IGZO, anneals gained 0.5 to 0.9 eV, though much of that may have been the glass's own ageing.", "Bare: A level within about 1 eV of an edge of amorphous ZrO₂ may be that of a carrier which the glass traps by itself, beside the defect.", "With the passivant: In HSE06's charge +1 the stack has rebonded well beyond the defect, and an atom over 5 Å away has moved by over 1 Å. Its energy and levels include that rearrangement.", "With the passivant: Other charges were tried only in r²SCAN, which gave none that HSE06 took up. This cell can't show a shallow level.", "With the passivant: The defect may have further levels in its own layer's wider gap, since a charge whose orbital lies in the bands of amorphous ZrO₂ can't be kept on it here.", "With the passivant: In charge +1 it lies 0.0 Å into the amorphous SiO₂ from interface 1, amorphous ZrO₂ under amorphous SiO₂."], "conventions": "Edges, levels and orbitals count from each functional's own valence edge of amorphous ZrO₂, where that layer comes nearest to the bare defect. A built-in field makes that edge vary with depth, which moves any energy that changes the charge. A binding energy is what it takes to remove the passivant, and a reaction energy is negative where passivation gives energy off. An energy at an edge or at mid-gap has the Fermi level there in amorphous ZrO₂, and each defect in its lowest held charge. Atoms keep their numbers in the clean stack, added ones follow those, and z runs across the layers. Each near atom is at its periodic image nearest the defect, so a bond may cross the cell's edge. An IAO charge is an atom's charge in our DFT code's intrinsic atomic orbitals.", "band_edges_eV": {"HSE06": {"amorphous ZrO₂": {"valence": 0.0, "conduction": 5.06}, "amorphous SiO₂": {"valence": -0.76, "conduction": 6.71}}, "HISS": {"amorphous ZrO₂": {"valence": 0.0, "conduction": 5.85}, "amorphous SiO₂": {"valence": -0.87, "conduction": 7.67}}, "TASK": {"amorphous ZrO₂": {"valence": 0.0, "conduction": 4.67}, "amorphous SiO₂": {"valence": -0.76, "conduction": 7.74}}, "r²SCAN": {"amorphous ZrO₂": {"valence": 0.0, "conduction": 3.99}, "amorphous SiO₂": {"valence": -0.64, "conduction": 5.73}}}, "binding_energy_eV": {"against a free F atom": {"with both in charge +1": {"HSE06": 7.05, "HISS": 7.22, "r²SCAN": 7.39}, "at the valence edge": {"HSE06": 2.0, "HISS": 1.57, "r²SCAN": 3.03}, "at mid-gap": {"HSE06": 4.53, "HISS": 4.5, "r²SCAN": 5.02}, "at the conduction edge": {"HSE06": 5.73, "HISS": 5.7, "r²SCAN": 6.43}}}, "reaction_energy_at_mid-gap_eV": {"exchanging atoms with F₂ molecules": {"HSE06": -3.75, "HISS": -3.85, "r²SCAN": -4.17}, "from HF, giving off 1/2 H₂": {"HSE06": -0.85, "HISS": -0.81, "r²SCAN": -1.35}}, "effect on the gap of amorphous ZrO₂": {"bare, it has a deep level in the gap, with a charge that has rebonded; with the passivant, it has the charge +1 across the gap, as a fixed charge or an ionised donor": ["HSE06", "HISS", "r²SCAN"]}, "lowest_held_charges_as_the_Fermi_level_rises_through_that_gap": {"bare": {"HSE06": ["+2", "0"], "HISS": ["+2", "0"], "TASK": ["+2", "0"], "r²SCAN": ["+2", "0"]}, "passivated": {"HSE06": ["+1"], "HISS": ["+1"], "r²SCAN": ["+1"]}}, "charge_transition_levels_eV": {"bare": {"+2/+1, which are never the lowest together in HSE06": {"HSE06": 5.06, "HISS": 5.65, "TASK": 4.77, "r²SCAN": 4.37}, "+2/0": {"HSE06": 4.4, "HISS": 4.99, "TASK": 4.07, "r²SCAN": 3.7}, "+1/0, which are never the lowest together in HSE06": {"HSE06": 3.74, "HISS": 4.34, "TASK": 3.37, "r²SCAN": 3.03}}, "passivated": "No deep level was found."}, "agreement_of_the_functionals": {"spread_of_the_binding_energy_at_mid-gap": "0.52 eV, or 11% of HSE06's binding energy", "all_give_the_reaction_with_the_elements_one_sign": true, "all_give_one_effect_on_the_gap": true}, "bare_at_mid-gap_in_HSE06": [{"charge": "+2", "net_spin_moment_mu_B": 0, "atoms": [{"atom": "Zr24", "bonds_angstrom": {"O162": 1.975, "O72": 1.992, "O80": 2.065, "O191": 2.114, "O195": 2.192, "O161": 2.528}, "iao_charge": 1.68, "iao_charge_in_the_clean_stack": 1.67}, {"atom": "Zr40", "bonds_angstrom": {"O46": 1.98, "O50": 2.056, "O114": 2.105, "O198": 2.179, "O209": 2.267, "O207": 2.398}, "iao_charge": 1.75, "iao_charge_in_the_clean_stack": 1.73}, {"atom": "Zr20", "bonds_angstrom": {"O106": 2.019, "O80": 2.079, "O69": 2.111, "O91": 2.164, "O195": 2.193, "O109": 2.205, "O50": 2.613}, "iao_charge": 1.6, "iao_charge_in_the_clean_stack": 1.61}, {"atom": "Zr1", "bonds_angstrom": {"O224": 1.958, "O210": 2.029, "O215": 2.073, "O43": 2.112, "O47": 2.125}, "iao_charge": 1.65, "iao_charge_in_the_clean_stack": 1.63}, {"atom": "O79", "bonds_angstrom": {"Zr3": 2.044, "Zr35": 2.157, "Zr6": 2.213}, "bond_angles_degrees": [99.6, 121.1, 128.8], "iao_charge": -0.82, "iao_charge_in_the_clean_stack": -0.76}, {"atom": "Zr3", "bonds_angstrom": {"O78": 1.959, "O79": 2.044, "O80": 2.054, "O114": 2.18, "O210": 2.228, "O109": 2.34}, "iao_charge": 1.62, "iao_charge_in_the_clean_stack": 1.6}, {"atom": "O120", "bonds_angstrom": {"Zr35": 2.096, "Zr38": 2.1, "Zr2": 2.124}, "bond_angles_degrees": [100.2, 116.3, 140.7], "iao_charge": -0.8, "iao_charge_in_the_clean_stack": -0.81}, {"atom": "Zr6", "bonds_angstrom": {"O107": 2.033, "O119": 2.072, "O98": 2.139, "O171": 2.185, "O79": 2.213, "O77": 2.219, "O191": 2.34}, "iao_charge": 1.61, "iao_charge_in_the_clean_stack": 1.64}], "distances_across_the_defect_angstrom": {"Zr24–Zr20": 3.4, "Zr40–Zr20": 4.35, "Zr24–Zr40": 4.94}, "new_bonds_angstrom": {"Zr3–O210": 2.23, "Zr6–O79": 2.21, "Zr9–O64": 2.5, "Zr12–O74": 2.68, "Zr14–O171": 2.29, "Zr20–O80": 2.08, "Zr24–O161": 2.53, "Zr35–O120": 2.1, "Zr36–O179": 2.23, "Zr40–O209": 2.27}, "broken_bonds_angstrom": {"Zr1–O79": 3.11, "Zr3–O120": 3.32, "Zr6–O80": 3.74, "Zr9–O204": 3.26, "Zr11–O69": 3.4, "Zr12–O194": 3.23, "Zr17–O78": 3.49, "Zr35–O43": 3.23, "Zr36–O162": 3.58}, "largest_move_of_a_host_atom_angstrom": {"within 5 Å": 1.66, "beyond": 1.02}, "included_correction_for_periodic_images_eV": 0.21}], "passivated_in_HSE06": [{"charge": "+1", "net_spin_moment_mu_B": 0, "atoms": [{"atom": "F226", "bonds_angstrom": {"Zr24": 2.078, "Zr40": 2.127}, "bond_angles_degrees": [141.8], "iao_charge": -0.49}, {"atom": "Zr1", "bonds_angstrom": {"O210": 1.932, "O224": 2.005, "O47": 2.053, "O215": 2.065, "O43": 2.174}, "iao_charge": 1.63, "iao_charge_in_the_clean_stack": 1.63}, {"atom": "O79", "bonds_angstrom": {"Zr3": 2.026, "Zr35": 2.13, "Zr6": 2.227}, "bond_angles_degrees": [101.2, 106.2, 118.0], "iao_charge": -0.8, "iao_charge_in_the_clean_stack": -0.76}, {"atom": "Zr6", "bonds_angstrom": {"O107": 2.048, "O119": 2.091, "O98": 2.139, "O77": 2.159, "O79": 2.227, "O171": 2.231, "O191": 2.392}, "iao_charge": 1.63, "iao_charge_in_the_clean_stack": 1.64}, {"atom": "O80", "bonds_angstrom": {"Zr24": 1.971, "Zr3": 2.097, "Zr20": 2.186}, "bond_angles_degrees": [107.4, 121.1, 130.1], "iao_charge": -0.78, "iao_charge_in_the_clean_stack": -0.82}, {"atom": "Zr9", "bonds_angstrom": {"O160": 2.023, "O184": 2.064, "O163": 2.086, "O56": 2.105, "O113": 2.123}, "iao_charge": 1.64, "iao_charge_in_the_clean_stack": 1.62}, {"atom": "O204", "bonds_angstrom": {"Zr12": 2.054, "Zr13": 2.101, "Zr11": 2.251}, "bond_angles_degrees": [93.5, 124.0, 136.8], "iao_charge": -0.8, "iao_charge_in_the_clean_stack": -0.81}, {"atom": "Zr17", "bonds_angstrom": {"O194": 1.946, "O56": 2.033, "O219": 2.033, "O220": 2.071, "O211": 2.109}, "iao_charge": 1.6, "iao_charge_in_the_clean_stack": 1.6}], "new_bonds_angstrom": {"Zr6–O79": 2.23, "Zr8–O71": 2.54, "Zr14–O171": 2.47, "Zr19–O76": 2.58, "Zr20–O80": 2.19, "Zr24–F226": 2.08, "Zr35–O120": 2.25, "Zr40–O209": 2.24, "Zr40–F226": 2.13, "O44–Si136": 1.97}, "broken_bonds_angstrom": {"Zr1–O79": 3.19, "Zr6–O80": 3.42, "Zr9–O204": 2.86, "Zr17–O78": 3.14, "Zr24–O195": 3.07, "Zr35–O43": 3.28}, "largest_move_of_a_host_atom_angstrom": {"within 5 Å": 1.4, "beyond": 1.16}, "included_correction_for_periodic_images_eV": 0.06, "near_atoms_angstrom": {"F226": [0.0, 0.0, 0.0], "Zr24": [0.4, -1.99, -0.45], "Zr40": [-1.26, 1.62, -0.56], "O162": [-1.48, -2.2, 0.28], "O46": [-0.24, 2.49, 0.93], "O50": [0.31, 1.68, -2.07], "O80": [0.18, -1.36, -2.31], "O207": [-2.63, 0.52, 0.79], "O114": [-2.14, -0.13, -1.84], "O49": [1.27, 0.9, 2.39], "O72": [2.0, -2.09, 0.63], "Si125": [0.66, 2.4, 2.26], "Zr36": [-3.35, -1.06, -0.43], "O197": [-0.95, -2.0, 2.78], "Zr20": [1.58, 0.06, -3.19], "Si154": [-2.1, -2.45, 1.78], "O195": [2.66, -1.57, -2.49], "O191": [0.33, -4.0, -1.02], "Zr3": [-1.48, -1.48, -3.59], "O210": [-3.71, -2.8, -1.27], "O79": [-1.56, -3.5, -3.38], "O98": [-0.54, 4.57, -2.62], "O107": [1.04, -3.19, -4.62], "Zr6": [0.36, -4.63, -3.33], "O77": [2.43, -4.37, -2.77], "O215": [4.82, -2.89, -2.67], "O43": [-3.24, 5.13, -2.45], "O220": [5.31, 0.44, -3.87], "Zr1": [-4.53, -4.12, -2.41], "O119": [1.4, 4.88, -4.36], "Zr35": [-2.43, -4.24, -5.18], "O219": [4.74, -1.97, -5.11], "O224": [-4.29, -3.95, -4.4], "O171": [-0.88, -5.43, -5.0], "O163": [4.4, 2.86, -5.27], "O160": [-3.28, 4.64, -5.16], "Zr11": [2.92, 2.39, -6.72], "O47": [5.37, 5.34, -1.62], "Zr17": [5.24, -0.14, -5.85], "O194": [3.82, 0.55, -6.99], "O56": [-4.6, 1.43, -6.4], "Zr9": [-4.73, 3.49, -5.97], "O211": [-4.72, -1.46, -7.13], "O113": [-3.73, 3.3, -7.83], "O204": [4.6, 2.76, -8.17], "O184": [-5.45, 5.16, -6.94], "Zr12": [4.14, 1.12, -9.32], "Zr13": [-5.33, 4.43, -8.88]}}], "higher_forms_with_the_passivant": {"charge +1": {"HSE06": [{"eV_higher": 0.05, "net_spin_moment_mu_B": 0, "new_bonds_angstrom": {"Zr3–O44": 2.64, "Zr3–O210": 2.09, "Zr6–O79": 2.18, "Zr10–O72": 2.2, "Zr14–O171": 2.39, "Zr20–O80": 2.2, "Zr24–F226": 2.09, "Zr35–O120": 2.1, "Zr36–O179": 2.1, "Zr40–O209": 2.43, "Zr40–F226": 2.29}, "broken_bonds_angstrom": {"Zr1–O79": 3.22, "Zr3–O109": 3.2, "Zr3–O120": 3.57, "Zr6–O80": 3.62, "Zr9–O204": 2.9, "Zr10–O220": 3.2, "Zr17–O78": 3.62, "Zr35–O43": 3.35, "Zr36–O162": 4.6, "Zr40–O207": 3.47}}], "r²SCAN": [{"eV_higher": 0.14, "net_spin_moment_mu_B": 0, "new_bonds_angstrom": {"Zr3–O44": 2.69, "Zr3–O210": 2.1, "Zr6–O79": 2.18, "Zr8–O71": 2.71, "Zr10–O72": 2.21, "Zr14–O171": 2.39, "Zr19–O76": 2.81, "Zr20–O80": 2.2, "Zr24–F226": 2.11, "Zr35–O120": 2.11, "Zr36–O179": 2.11, "Zr40–O209": 2.36, "Zr40–F226": 2.26}, "broken_bonds_angstrom": {"Zr1–O79": 3.2, "Zr3–O109": 3.15, "Zr3–O120": 3.53, "Zr6–O80": 3.61, "Zr9–O204": 2.85, "Zr10–O220": 3.16, "Zr17–O78": 3.58, "Zr36–O162": 4.62, "Zr40–O207": 3.44}}, {"eV_higher": 0.31, "net_spin_moment_mu_B": 0, "new_bonds_angstrom": {"Zr3–O210": 2.16, "Zr6–O79": 2.13, "Zr9–O64": 2.58, "Zr9–O100": 2.72, "Zr10–O72": 2.11, "Zr14–O171": 2.31, "Zr20–O80": 2.21, "Zr20–F226": 2.29, "Zr24–O161": 2.49, "Zr24–F226": 2.08, "Zr35–O120": 2.15, "Zr36–O179": 2.14, "Zr40–O209": 2.3}, "broken_bonds_angstrom": {"Zr1–O79": 3.12, "Zr3–O120": 3.07, "Zr6–O80": 3.12, "Zr9–O204": 3.21, "Zr10–O220": 2.92, "Zr11–O69": 3.23, "Zr12–O194": 3.01, "Zr17–O78": 3.35, "Zr36–O162": 4.58, "Zr40–O207": 3.03}}, {"eV_higher": 0.37, "net_spin_moment_mu_B": 0, "new_bonds_angstrom": {"Zr3–O210": 2.16, "Zr6–O79": 2.16, "Zr9–O64": 2.57, "Zr10–O72": 2.2, "Zr14–O171": 2.35, "Zr20–O80": 2.21, "Zr24–O161": 2.47, "Zr35–O120": 2.12, "Zr36–O179": 2.18, "Zr40–O209": 2.39, "Zr40–F226": 1.93}, "broken_bonds_angstrom": {"Zr1–O79": 3.24, "Zr3–O120": 3.3, "Zr6–O80": 3.66, "Zr9–O204": 3.04, "Zr10–O220": 2.96, "Zr11–O69": 2.85, "Zr17–O78": 3.42, "Zr36–O162": 4.51, "Zr40–O207": 3.27}}, {"eV_higher": 0.57, "net_spin_moment_mu_B": 0, "new_bonds_angstrom": {"Zr20–F226": 2.39, "Zr24–F226": 2.12, "Zr40–F226": 2.22}}]}}, "charges_tried_and_not_held_with_the_passivant": {"r²SCAN": {"0": "an electron lay in the stack's own empty states, wholly or in part"}}, "run_times": ["r²SCAN relaxation in our DFT code (225 atoms): 62 s on 16 vCPUs (AMD EPYC).", "search of the defect's forms with the learned potential PET-MAD, 4 runs (224 to 225 atoms): 140 to 211 s each on 16 vCPUs (AMD EPYC, Intel Xeon).", "r²SCAN single point with a search for lower states in our DFT code (225 atoms): 164 s on 16 vCPUs (AMD EPYC).", "r²SCAN rough single points on the proposed forms in our DFT code, 4 runs (224 to 225 atoms): 44 to 122 s each on 16 vCPUs (AMD EPYC, Intel Xeon, Intel Xeon 6975P-C).", "r²SCAN relaxation in our DFT code, 23 runs (224 to 225 atoms): 12 to 32 s each on one H100.", "relaxations with a learned potential, and not DFT, 8 runs (224 to 225 atoms): 4 to 17 s each on one shared H100.", "r²SCAN single point with a search for lower states in our DFT code, 5 runs (224 to 225 atoms): 13 to 25 s each on one H100.", "HSE06 relaxation in our DFT code (225 atoms): 460 s on 16 vCPUs (AMD EPYC).", "HSE06 single point with a search for lower states in our DFT code (225 atoms): 636 s on 32 vCPUs (AMD EPYC).", "HSE06 relaxation in our DFT code, 6 runs (224 to 225 atoms): 18 to 38 s each on one H100.", "HSE06 single point with a search for lower states in our DFT code, 4 runs (224 to 225 atoms): 37 to 44 s each on one H100.", "HISS single point with a search for lower states in our DFT code, 4 runs (224 to 225 atoms): 50 to 63 s each on one H100.", "HISS single point with a search for lower states in our DFT code (225 atoms): 663 s on 32 vCPUs (AMD EPYC).", "TASK single point with a search for lower states in our DFT code, 3 runs (224 atoms): 13 to 22 s each on one H100.", "TASK single point with a search for lower states in our DFT code (225 atoms): 143 s on 16 vCPUs (AMD EPYC)."]}